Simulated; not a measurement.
{"formula": "Hf4ZnGeC2", "space_group": "P-6m2", "property": "Bader charges", "method": {"name": "r²SCAN, with Bader's analysis of the density", "program": "our DFT code", "known_error": "In our tests on over 100 crystals, our DFT code's and VASP's mean charges of an element differed by 0.01 e in the median, and by about 0.3 e at most, in perchlorates, where our DFT code's match a calculation with all the electrons."}, "notes": ["A Bader charge is not an oxidation state: in a salt it's usually smaller, and in an alloy it also counts how the atoms share the space.", "Our own script averages the atoms' charges, and gives any maximum of the density on a bond between two like atoms of a non-metal or metalloid to those atoms.", "Electrons between the atoms, as in an electride, count as an atom's unless the density has a maximum there.", "The values leave out spin–orbit coupling."], "structure": {"cell": {"a": 3.28, "c": 13.793}, "sites": [["Hf", "2g", 0, 0, 0.3454], ["Hf", "2h", "1/3", "2/3", 0.1638], ["Zn", "1a", 0, 0, 0], ["Ge", "1d", "1/3", "2/3", 0.5], ["C", "2i", "2/3", "1/3", 0.2547]], "relaxed_in": "r²SCAN", "starting_structure": "a calculated one from the Open Quantum Materials Database"}, "values": {"mean_charges_e": {"Hf": 1.68, "Zn": -1.07, "Ge": -1.16, "C": -2.25}, "mean_basin_volumes_Å3": {"Hf": 13.6, "Zn": 23.3, "Ge": 23.1, "C": 13.9}}, "ground_state": {"method": "r²SCAN", "program": "our DFT code", "energy_above_hull_meV_per_atom": 90, "magnetic_order": "none"}, "run_times": {"this_property": ["Our DFT code, r²SCAN single point with Bader charges (8 atoms, 900 k-points): 40 s on 4 vCPUs (AMD EPYC)."]}}